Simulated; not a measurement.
{"formula": "Ba2Ag2S3", "space_group": "C2/m", "property": "band gap", "method": {"name": "HSE06, without phonons or spin–orbit coupling, but for the values that name the coupling", "program": "dft", "known_error": "In our tests on 80 compounds of Cu or Ag, HSE06 missed the measured gap by 0.35 eV on average, and was usually too narrow."}, "notes": ["Coordinates of k are in the reciprocal axes of the conventional cell."], "values": {"band_gap_eV": 2.15, "gap_type": "indirect", "valence_top_at": "zone-boundary point k = (1, 0, 0)", "conduction_bottom_at": "Γ", "least_direct_gap_eV": 2.2, "least_direct_gap_at": "Γ", "band_gap_with_spin_orbit_eV": 2.15}, "structure": {"cell": {"a": 12.314, "b": 4.209, "c": 7.682, "beta": 118.16}, "sites": [["Ag", "4i", 0.2298, 0, 0.1089], ["Ba", "4i", 0.4367, 0, 0.6799], ["S", "2a", 0, 0, 0], ["S", "4i", 0.1712, 0, 0.6834]], "relaxed_in": "r²SCAN+rVV10", "starting_structure": "a calculated one from the Alexandria database"}, "ground_state": {"method": "r²SCAN+rVV10", "program": "dft", "energy_above_hull_meV_per_atom": 44, "band_gap_eV": 1.57, "magnetic_order": "none"}, "notes_on_the_results": {"notes": ["Spin–orbit coupling doesn't change the gap in r²SCAN on this structure, and so is taken not to change HSE06's."]}, "run_times": {"this_property": ["HSE06 single point with band energies (7 atoms, 54 k-points, bands at 5 k-points): 20 s on 16 vCPUs (AMD EPYC).", "r²SCAN single point, 2 runs (7 atoms): 8 s (54 k-points) and 14 s (225 k-points) on 4 vCPUs (AMD EPYC).", "r²SCAN single point with band energies, 2 runs (7 atoms, 54 k-points): 8 s (bands at 22 k-points) and 17 s (bands at 107 k-points) on 4 vCPUs (AMD EPYC).", "r²SCAN+SOC single point with band energies (7 atoms, 54 k-points, with a search for the band edges over many further k-points): 13 s on 16 vCPUs (AMD EPYC).", "Together these used 12 vCPU-minutes.", "Of these, the runs added for a study of the band edges with spin–orbit coupling (methods run: r²SCAN, r²SCAN+SOC) used 6.6 vCPU-minutes.", "A calculation may also rest on runs that weren't added for it."]}}